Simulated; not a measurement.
{"formula": "SiP2", "space_group": "Pa-3", "property": "the band gap in LAK, TASK, mTASK or HLE17, semilocal stand-ins for a hybrid", "method": {"name": "a meta-GGA made for gaps, starting from the crystal as relaxed in r²SCAN", "program": "VASP 6.6.1", "settings": {"functional": "mTASK"}, "run_in": "mTASK", "in_general": "Each meta-GGA is self-consistent on the ground state's structure and magnetic order, without spin–orbit coupling. In our tests against measured gaps, mean errors for s–p semiconductors and wide-gap insulators were: TASK +0.1 and −0.5 eV, mTASK +0.4 and +0.5, LAK −0.2 and −2.4, HLE17 −0.3 and −1.7, and r²SCAN −0.6 and −2.5. All were low for oxides with empty d shells, and TASK averaged −0.7 in oxides and fluorides. VASP gives the levels, and our own scripts find the band edges. Any check in GPAW calls Libxc through a wrapper of our own for LAK and HLE17, and makes some of its PAW files afresh."}, "structure": {"cell": {"a": 5.725}, "sites": [["Si", "4a", 0, 0, 0], ["P", "8c", 0.3914, 0.3914, 0.3914]], "relaxed_in": "r²SCAN", "starting_structure": "a measured one from the Crystallography Open Database"}, "values": {"band_gap_in_mTASK_in_eV": 0, "excess_of_the_least_direct_gap_over_the_band_gap_in_mTASK_in_eV": null}, "notes_on_the_results": {"notes": ["Band gap in mTASK, by VASP, on the structure that r²SCAN gave: none, as the valence and conduction bands overlap, by at least 0.22 eV. The valence bands' top is at a point near k = (0.41, 0, 0), and the conduction bands' bottom at R. Here k is in the reciprocal axes of the conventional cell.", "Band gap in r²SCAN itself, by our DFT code in the ground state: none, as the valence and conduction bands overlap, by at least 0.62 eV. The valence bands' top is at a point near k = (0.36, 0, 0), and the conduction bands' bottom at R."]}, "run_times": {"this_calculation": ["VASP, mTASK ground state and band-edge search (12 atoms, 128 k-points): 2.2 min on 16 vCPUs (AMD EPYC)."]}}